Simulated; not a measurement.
{"series": "The residual resistivity of IrAl (CsCl type) with F on sites of Ir", "what_changes": "their number", "about": "These values are gathered from the members' own records, and the series may have further members that aren't given here. A pair of members is compared in the methods that have both. The methods disagree on it if two put it in opposite orders, each by more than any stated margin, and it's otherwise too close to tell if one is within that margin. Signs are counted likewise. A percentage is null where the mean size is within the margin. Agreement between methods doesn't show that they're right.", "quantities": [{"quantity": "the residual resistivity, in µΩ·cm", "methods_and_checks": ["The Kubo–Greenwood formula on plane-wave DFT in VASP, with our own extrapolation from an added scattering rate η to none, in three random supercells of about 200 sites, with their atoms at rest after relaxations by a learned potential and then PBEsol. The cells' scatter leaves a value unsure by several per cent or more, in all the methods alike, so close members' order is unsure. We didn't calculate whether a crystal would hold so much disorder. We compared about 680 of our results with about 3 defects for each 100 sites, in PBEsol, with the dilute limit by another method and program, which they needn't match exactly. In hosts with ample carriers, about 530 defects with no spin gave a median of 0.99 times that limit, with four fifths between 0.78 and 1.22 times, and all between 0.3 and 2.5. Another 70 weak scatterers, whose limit is under 5 µΩ·cm, gave 0.8 to 2.3 times, and 34 that were run with spin 0.2 to 1.9. In semimetals and other hosts with few carriers, 46 gave 0.1 to 3.3 times. That leaves out the cases that we call unresolved and ten whose guests lay in another place, and no larger amount was compared. The functionals share these errors, so their spread is no bound on them. This method narrowly passed its lab check on crystals. r²SCAN (or PBEsol, for three with moments) was off by a factor of 1.32 on average, where our limit for passing is 1.35, against the measured residual resistivities of 21 crystals with 2 to 26% of vacancies or solutes. It gave 0.6 to 1.3 times the measured value, but 3.5 times for one nitride whose perfect crystal is unstable. It put in the right order all ten pairs that differ only in amount, and whose measured values differ by over 20%. None had interstitials or exchanged atoms, and none was of NiAl, TiN, Ru, Mo, Rh or Ir."], "members": [{"member": "2.8 for each 100 of all its sites, which is 6% of its Ir sites", "note": "In r²SCAN the cells have so few levels near the Fermi level that the extrapolation is doubtful. Spin–orbit coupling, which these values lack, raised the resistivity of a lone defect of their sort by 22% in our other runs. In the relaxation up to 4 of a cell's atoms on sites moved by over 0.6 Å, so many of its defects may have changed their form, and the name says only how they began.", "r²SCAN": 58.6, "PBEsol": 58.2, "LDA": 57.8}, {"member": "6.1 for each 100 of all its sites, which is 12% of its Ir sites", "note": "Spin–orbit coupling, which these values lack, raised the resistivity of a lone defect of their sort by 22% in our other runs. In the relaxation up to 13 of a cell's atoms on sites moved by over 0.6 Å, so many of its defects may have changed their form, and the name says only how they began. A relaxation stopped early, with forces of up to 0.12 eV/Å and pressures of up to 0.1 GPa.", "r²SCAN": 141.0, "PBEsol": 140.0, "LDA": 141.0}, {"member": "11.8 for each 100 of all its sites, which is 24% of its Ir sites", "note": "Spin–orbit coupling, which these values lack, raised the resistivity of a lone defect of their sort by 22% in our other runs. In the relaxation up to 12% of a cell's atoms on sites moved by over 0.6 Å, so the lattice has partly rebuilt itself, and the name says only how it began. A relaxation stopped early, with forces of up to 0.09 eV/Å and pressures of up to 0.1 GPa.", "r²SCAN": 189.0, "PBEsol": 178.0, "LDA": 175.0}], "agreement": {"margin": 2.0, "all methods": {"on_each_member's_sign": {"agree": 3, "disagree": 0}, "on_each_pair's_order": {"agree": 3, "disagree": 0}}, "PBEsol against r²SCAN": {"on_each_member's_sign": {"agree": 3, "disagree": 0}, "on_each_pair's_order": {"agree": 3, "disagree": 0}, "mean_difference": -4.13, "mean_absolute_difference_as_percent_of_the_mean_size": 3.2, "mean_absolute_difference_in_changes_between_members_as_percent_of_their_mean_size": 8.1}, "LDA against r²SCAN": {"on_each_member's_sign": {"agree": 3, "disagree": 0}, "on_each_pair's_order": {"agree": 3, "disagree": 0}, "mean_difference": -4.93, "mean_absolute_difference_as_percent_of_the_mean_size": 3.8, "mean_absolute_difference_in_changes_between_members_as_percent_of_their_mean_size": 10.7}}}]}